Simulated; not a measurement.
{"formula": "Y2S3", "space_group": "Pnma", "property": "point defect", "of": {"defect": "Mg on Y's site", "site": ["Y", "4c", 0.0099, 0.25, 0.1869]}, "method": {"name": "r²SCAN supercell at one k-point, searched from several starting structures in PBEsol, corrected for its size, and set against HSE06's band edges", "program": "VASP 6.6.1, with our DFT code for the band edges and the permittivity, and pydefect 0.10.1 for the correction", "known_error": "Twenty-four acceptors' levels were 0.26 eV from measured ones on average, and mostly too deep, and localised holes were up to 0.8 eV too deep; formation energies were 0.5 eV off for Schottky and Frenkel pairs, nearly all in halides, and a like calculation of neutral oxygen vacancies was 0.8 eV off."}, "notes": ["Charges from +1 to −1 were calculated, in a supercell of 60 atoms whose images lie 10.5 Å apart. There, at one mean-value k-point, away from Γ, VASP relaxed eleven defect structures with PBEsol, and then, with r²SCAN, the best at each charge that the defect held. A relaxation stops, often at its first step in the second functional, once it is predicted to gain under 4 meV more in the first or 8 meV in the second, and that gain is counted. One that runs out of steps may have up to 50 meV left. The size correction (after Kumagai and Oba) uses a static permittivity of 16.5 to 18.2 by axis. Of two sites it is on the one that is lowest at a charge of −1, by 0.05 eV in PBEsol. Its other charges were started only there, and on another site its levels may differ.", "The remaining notes are on the crystal's structure and ground state.", "A real form can lie above another if it is made at high pressure or temperature. DFT can also misrank two forms, as r²SCAN puts rutile above anatase, and hcp Co above bcc."], "caution": "Some of these results are doubtful; see the notes after them.", "structure": {"cell": {"a": 10.638, "b": 3.872, "c": 10.512}, "sites": [["Y", "4c", 0.0099, 0.25, 0.1869], ["Y", "4c", 0.1916, 0.25, 0.5046], ["S", "4c", 0.1188, 0.25, 0.9445], ["S", "4c", 0.273, 0.25, 0.1949], ["S", "4c", 0.4535, 0.25, 0.8729]], "relaxed_in": "r²SCAN", "starting_structure": "a calculated one from the Materials Project"}, "values": {"host_band_gap_eV": 1.45, "stable_charges": [1, 0, -1], "transition_levels": [{"charges": "+1/0", "above_valence_band_eV": 0.45, "below_conduction_band_eV": 1.01}, {"charges": "0/-1", "above_valence_band_eV": 0.45, "below_conduction_band_eV": 1.01, "kind": "hole localised at the defect"}], "formation_energy_with_fermi_level_at_valence_band_top_eV": {"+1": 0.93, "0": 1.38, "-1": 1.83}, "formation_energy_with_fermi_level_in_mid_gap_eV": 1.1, "growth_for_these_energies": {"favours_the_defect": "most", "chemical_potentials_from_elements_at_0_K_eV": {"Mg": -3.29, "Y": -5.88}, "in_equilibrium_with": ["solid YS₂ from OQMD", "solid Y₂MgS₄ from the Materials Project"]}, "unpaired_electrons": {"+1": 0, "0": 1, "-1": 0}, "capture_of_a_carrier": {"charge_before": 0, "captures": "electron", "zero_phonon_line_eV": 1.0, "relaxation_energy_eV": 0.64, "mean_phonon_energy_meV": 28, "huang_rhys_factor": 22.7, "classical_barrier_to_nonradiative_capture_eV": 0.05, "emission_peak_if_radiative_eV": null, "emission_width_at_300_K_eV": null}}, "ground_state": {"method": "r²SCAN", "program": "our DFT code", "energy_above_hull_meV_per_atom": 17, "magnetic_order": "none"}, "notes_on_the_results": {"notes": ["Aligned by the mean electrostatic potential, HSE06's valence-band top lies 0.37 eV below r²SCAN's, and its conduction-band bottom 0.08 eV above r²SCAN's, whose gap is 1.00 eV with the supercell's settings. Unless it is said below, a deep level stays put while those edges move, so its depth changes by that edge's shift.", "At the level (0/−1) the hole is localised on a pair of S that were 3.10 Å apart. Its energy is taken from the orbital that it empties, in the distorted cell with that orbital filled, since r²SCAN would spread it out, and moves with the valence-band top from r²SCAN to HSE06.", "At a charge of −1, it has 7 S at 2.72 to 2.89 Å, where Y had 7 S at 2.74 to 2.81 Å. At a charge of +1, it has 6 S at 2.41 to 2.90 Å, where Y had 7 S at 2.74 to 2.81 Å (of which 1 S is now 3.35 Å away), and lies 0.5 Å off the site, and one S atom has moved 1.2 Å towards the defect's site, and two S have formed a bond of 2.12 Å. At a charge of 0 the defect has the localised hole. It is shared by two S, which close from 3.10 to 2.85 Å and hold 35% and 26% of its orbital.", "At a charge of 0 the defect can capture an electron from the conduction-band bottom, which frees 1.00 eV. The atoms then move, by 3.4 amu^½ Å in mass-weighted distance, and give 0.64 eV to phonons, so the emission peaks at 0.36 eV. Of that relaxation, 0.15 eV is the correction for the cell's size, mostly for the ions' polarisation beyond it. The motion and its forces are only those within the cell. By the forces that set off that motion, the phonons' mean energy is 28 meV, and so the Huang–Rhys factor is 23. That makes the band 0.32 eV wide at half its height in the cold, and 0.45 eV at 300 K. The two states' parabolas cross 0.05 eV up, which is the classical barrier to capture without light. Any error in HSE06's gap passes into these energies. Stiff modes rule the phonons' mean energy, so the Huang–Rhys factor is a lower bound. By these energies so much of what the capture frees goes to phonons that it would hardly give light, so its peak and width are only for information. In our tests in GaN, this method's emission peaks were 0.15 to 0.9 eV too low.", "The charge 0 is stable by only 0.01 eV, which is within this method's error, so it may not be stable at all. This Mg has no valence electron left to give once the defect's charge is −1, so at +1 the further holes are on the host's atoms. Only the nearest neighbours are listed, so longer bonds may be left out.", "The remaining notes are on the crystal's structure and ground state.", "The crystal lies 17 meV per atom above another structure of this formula, one built by analogy with a form of Tm₂S₃, in space group Ia-3.", "Another structure of this formula, a measured one (COD 4030479) in space group P2_1/m, lies 7 meV per atom below the crystal.", "At its size, the gap in r²SCAN is typically 20 to 40% too narrow, by our tests, and can be under half the real one."]}, "run_times": {"this_property": ["Our DFT code, r²SCAN single point (20 atoms, 24 k-points): 11 s on 4 vCPUs (Intel Xeon).", "Our DFT code, HSE06 single point (20 atoms, 32 k-points): 57 s on 32 vCPUs (Intel Xeon).", "Our DFT code, r²SCAN single point with band energies (20 atoms, 48 k-points, bands at 4 k-points): 18 s on 4 vCPUs (Intel Xeon).", "Our DFT code, r²SCAN DFPT Γ-point phonons, permittivity and Born charges with their ground state (20 atoms, 72 k-points, further k-points of its own for the field's response): 2.7 min on 16 vCPUs (AMD EPYC).", "pydefect, finite-size charge corrections, 18 runs: 2 to 6 s each on 4 vCPUs, summing to 62 s.", "Its runs, timed or not, include those on the perfect crystal, and any on an element, but not those behind its hull of competing phases."]}}